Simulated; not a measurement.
{"formula": "HfPd5Ag2", "space_group": "I4/mmm", "property": "plasma frequency and Fermi velocity", "method": {"name": "r²SCAN", "program": "The DFT code and BoltzTraP2 26.3.1", "known_error": "In our tests on 28 metals, its plasma frequencies missed the measured ones by 13% in the median and were mostly too high, most of all in the magnets Fe and FeSn, at 1.7 and 2.6 times the measured."}, "notes": ["BoltzTraP2 interpolated the bands from 387 irreducible k-points. The sums over the Fermi surface are at 300 K, without spin–orbit coupling. The plasma frequency is Drude's, unscreened. All electrons are taken to have one mean free path λ, which isn't calculated. Correlations that make electrons heavier are left out."], "values": {"plasma_frequency_eV": 3.32, "rms_fermi_velocity_1e5_m_per_s": 4.53, "resistivity_times_mean_free_path_1e-16_ohm_m2": 26.1, "lowest_plasma_frequency_eV": 3.08, "highest_plasma_frequency_eV": 3.74, "resistivity_times_mean_free_path_along_best_axis_1e-16_ohm_m2": 24.0, "resistivity_times_mean_free_path_along_worst_axis_1e-16_ohm_m2": 27.3}, "structure": {"cell": {"a": 4.06, "c": 15.486}, "sites": [["Hf", "2a", 0, 0, 0], ["Pd", "2b", 0, 0, 0.5], ["Pd", "8g", 0, 0.5, 0.1217], ["Ag", "4e", 0, 0, 0.2515]], "relaxed_in": "r²SCAN", "starting_structure": "a calculated one from the Alexandria database"}, "ground_state": {"method": "r²SCAN", "program": "dft", "energy_above_hull_meV_per_atom": 0, "magnetic_order": "none"}, "notes_on_the_results": {"notes": ["The plasma frequency is 3.08 eV in the ab plane and 3.74 along c, with a root mean square of 3.32. On their own k-mesh, these sums have 0.33 states per eV and atom at the Fermi level.", "The resistivity times λ is 27.3 × 10⁻¹⁶ Ω m² in the ab plane and 24.0 along c, with a harmonic mean of 26.1."]}, "run_times": {"this_property": ["r²SCAN single point with band energies, 2 runs (8 atoms, 400 k-points): 21 s (bands at 65 k-points) and 23 s (bands at 161 k-points) on 4 vCPUs (AMD EPYC).", "r²SCAN single point with band energies, 3 runs (8 atoms, 400 k-points): from 13 s (bands at 387 k-points) to 14 s (bands at 320 k-points) on 16 vCPUs (AMD EPYC), summing to 41 s.", "BoltzTraP2, band interpolation and Boltzmann transport, 3 runs (8 atoms, 5 bands): from 7 s (65 irreducible k-points) to 9 s (387 irreducible k-points) on 4 vCPUs (AMD EPYC), summing to 24 s.", "Together these used 15 vCPU-minutes."]}}